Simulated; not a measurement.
{"material": "amorphous SiO₂/largely crystalline HfO₂ with an oxide layer of 50% La and 50% Ra", "family": "dipole layers between amorphous silica and largely crystalline hafnia", "design": {"dopant": "La", "codopant": "Ra", "share": 50}, "added_cations_1e14_per_cm2": {"La": 3.63, "Ra": 3.63}, "method": "Learned potentials made this structure. NEP89 quenched the two films, and PET-MAD relaxed them, and then, with every mass set to 25 u, melted the middle of the stack at 5000 K, held it at 3200 K for 4.5 ps, cooled it to 1400 K in 9 ps and then to 100 K, and relaxed it. r²SCAN at 500 eV (PAW, Γ point, dipole correction) then relaxed it for up to 12 steps, towards 0.12 eV/Å. Atoms tagged 0 stayed where the potentials put them, and those tagged 2 moved as one body. The undoped stacks' and crystalline oxides' values were calculated beforehand in the DFT code, with the same PAW files. A threshold shift is the vacuum step of a blank, which is the same stack with a layer of HfO₂, less this stack's.", "check_against_measurements": "This method missed its check: for six elements, differences between mean shifts were 0.32 V off, where 0.25 was allowed and predicting no change gives 0.44. That supports a large change's direction, and not its size. The other quantities are unchecked. No measured shift was compared for Ra.", "limits": "There is no silicon channel, gate metal or fixed charge, and the layer was put at the interface by hand. The potentials have no explicit long-range electrostatics. PET-MAD's energies favour large dipoles more than r²SCAN's do, so it probably exaggerates differences between layers. The slab's free faces can set its gap. The melt's height is fixed by an assumed volume for each oxide, which the added thickness mostly repeats.", "note": "This is one small glass. Its step scatters from glass to glass by 0.6 to 1.2 V, depending on the layer, so only the mean of many is a prediction. A state's shares are as the DFT code divides it among the atoms, and another division would give other shares.", "zero_of_the_shifts": "The blank only adds HfO₂ to HfO₂, which should shift nothing, yet its vacuum step lies 0.26 ± 0.05 V from that of the stack with no layer, for an unknown cause. So the zero of these shifts is unsure by about that much, and those from the blank were mostly more negative than the measured ones.", "threshold_shift_of_all_cells_V": {"mean": -1.103, "standard_error": 0.084, "cells": 127, "mean_from_the_stack_with_no_layer": -0.842}, "r2SCAN": {"vacuum_step_hafnia_less_silica_eV": -1.211, "slab_gap_eV": 4.29, "highest_filled_state_shares": {"Si": 0.0, "O": 0.95, "Hf": 0.05, "La": 0.0, "Ra": 0.0}, "lowest_empty_state_shares": {"Si": 0.01, "O": 0.56, "Hf": 0.24, "La": 0.1, "Ra": 0.09}, "threshold_shift_V": -1.191, "largest_force_left_eV_per_angstrom": 0.429, "dopants": {"La": {"effective_coordination_number": 5.66, "oxygen_bond_angstrom": 2.45, "share_of_its_oxygens_on_Si": 0.33, "share_of_its_oxygens_on_Hf": 0.71}, "Ra": {"effective_coordination_number": 6.22, "oxygen_bond_angstrom": 2.852, "share_of_its_oxygens_on_Si": 0.45, "share_of_its_oxygens_on_Hf": 0.75}}, "Si_O_Si_bridges": 42, "oxygens_on_one_Si": 12, "O_O_bonds": 0}, "structure_from_the_learned_potentials": {"cell_angstrom": [10.5, 10.5, 30.0], "elements": "Si O O O O O Si Si Si O O Si O O O O Si O Si O O Si Si O O O Si O O Si O O Si Si O Si O Si O O Si Si Si O O O O O Si O O O O O O O O O Si O O O Si O Si O Si O O O Si O Hf Hf Hf O O O O O O O O O O O O Hf Hf Hf O O Hf Hf Hf O Hf Hf O Hf Hf O O O O O Hf O O O Hf Hf O Hf O O O Hf O Hf O O O O O O O O Hf O O O O O O Hf Hf Hf O Hf O O O O La O Ra La O O O O O O Ra La O Ra La O Ra O", "tags": "111000101110100101011000000101000111100011001001010100101011011010010101222211222112211111121122212121211122111121112212211112222212212122211122111111111111111111", "positions_angstrom": [[9.77, 6.518, 10.958], [8.978, 5.479, 9.985], [6.664, 1.107, 10.284], [1.648, 9.165, 5.713], [3.771, 7.743, 5.335], [7.476, 1.032, 5.976], [3.363, 0.75, 11.977], [8.667, 5.42, 8.389], [4.551, 8.483, 11.081], [3.521, 1.142, 13.532], [4.218, 1.76, 11.036], [5.131, 8.196, 6.122], [10.463, 2.92, 10.744], [7.151, 5.95, 8.269], [3.136, 3.356, 7.278], [8.568, 9.538, 11.801], [9.757, 3.975, 6.366], [5.773, 9.146, 10.258], [4.71, 3.02, 7.25], [6.403, 2.08, 13.487], [1.9, 4.254, 9.526], [0.182, 9.459, 6.329], [2.316, 7.725, 6.031], [6.136, 0.165, 7.998], [9.752, 8.157, 5.991], [8.655, 4.036, 7.555], [6.038, 0.501, 6.438], [1.816, 0.956, 11.529], [9.465, 2.635, 5.561], [1.016, 4.188, 10.885], [4.958, 1.707, 6.312], [1.26, 6.576, 5.612], [10.224, 6.617, 6.176], [6.707, 3.566, 12.831], [9.43, 8.635, 14.496], [5.564, 2.318, 10.303], [5.009, 7.483, 12.254], [5.891, 5.716, 7.28], [1.317, 1.88, 8.58], [0.708, 3.971, 7.084], [6.668, 10.208, 9.435], [9.183, 7.147, 13.946], [0.189, 0.71, 8.738], [9.818, 6.382, 7.748], [10.266, 1.586, 13.154], [0.458, 9.828, 7.904], [9.933, 0.17, 5.613], [6.181, 3.495, 11.238], [9.016, 1.282, 6.329], [3.702, 9.693, 11.745], [6.062, 6.858, 6.106], [10.284, 0.173, 10.204], [9.345, 1.273, 7.95], [4.539, 5.926, 8.172], [3.629, 7.665, 10.01], [2.402, 7.455, 7.641], [2.419, 2.133, 16.133], [9.585, 5.311, 5.438], [0.687, 2.013, 11.936], [1.623, 3.468, 12.279], [4.741, 8.423, 7.692], [8.122, 9.523, 9.24], [0.603, 6.201, 15.96], [5.104, 2.772, 8.794], [9.265, 9.383, 10.391], [5.697, 9.625, 5.615], [1.774, 3.389, 8.149], [0.635, 5.686, 11.306], [5.662, 4.224, 6.68], [10.31, 6.053, 14.524], [3.788, 7.325, 8.448], [10.035, 7.95, 10.259], [4.348, 4.662, 24.225], [7.848, 9.914, 24.244], [6.097, 1.998, 23.129], [7.848, 0.882, 22.851], [2.64, 7.356, 20.99], [7.798, 5.999, 18.31], [6.099, 8.62, 24.613], [4.349, 3.409, 22.641], [7.851, 8.664, 22.658], [8.862, 1.271, 15.644], [7.617, 8.375, 19.584], [6.095, 5.809, 24.658], [6.094, 0.563, 24.665], [3.65, 9.338, 16.63], [10.074, 6.687, 17.133], [5.932, 7.045, 13.961], [4.267, 6.261, 20.365], [7.897, 2.582, 20.444], [5.524, 4.688, 19.92], [4.348, 0.882, 22.843], [9.586, 4.861, 18.078], [4.247, 3.117, 20.444], [4.347, 9.916, 24.24], [0.847, 0.883, 22.844], [0.847, 4.663, 24.231], [8.846, 9.43, 20.629], [4.35, 8.661, 22.657], [2.368, 3.453, 17.507], [7.846, 4.662, 24.229], [7.777, 6.648, 14.612], [2.598, 0.566, 24.661], [10.475, 9.262, 19.544], [5.962, 2.048, 21.013], [2.905, 4.68, 20.399], [2.599, 7.252, 23.138], [9.594, 3.37, 24.604], [2.455, 2.214, 20.966], [0.639, 3.073, 18.611], [7.408, 1.905, 16.883], [0.96, 7.449, 19.916], [9.601, 8.622, 24.614], [7.772, 6.342, 20.285], [0.557, 5.507, 19.541], [4.694, 7.125, 18.641], [7.848, 6.137, 22.845], [9.597, 2.0, 23.133], [1.947, 7.002, 15.684], [9.599, 7.253, 23.139], [2.599, 5.81, 24.658], [6.031, 7.026, 21.07], [0.786, 4.629, 16.443], [9.476, 7.262, 20.989], [7.175, 2.822, 18.631], [2.599, 3.37, 24.596], [0.843, 3.41, 22.647], [9.599, 0.565, 24.665], [2.598, 1.999, 23.127], [7.847, 3.41, 22.644], [8.28, 3.855, 13.048], [9.597, 5.81, 24.659], [0.849, 6.135, 22.845], [3.863, 2.574, 18.582], [0.848, 8.66, 22.657], [0.937, 3.597, 20.558], [0.848, 9.917, 24.24], [6.098, 7.252, 23.137], [6.096, 3.368, 24.598], [3.484, 7.362, 16.967], [8.749, 4.49, 20.068], [3.502, 5.051, 17.111], [4.349, 6.135, 22.84], [2.598, 8.622, 24.611], [8.14, 0.211, 13.542], [9.822, 2.262, 21.027], [5.34, 10.002, 19.686], [9.707, 3.413, 14.636], [6.249, 9.083, 14.393], [5.858, 4.864, 13.475], [8.004, 0.552, 19.963], [6.452, 0.18, 17.166], [5.822, 2.75, 16.125], [5.062, 6.754, 15.71], [3.568, 3.804, 14.086], [4.846, 0.348, 15.28], [8.573, 3.84, 16.679], [7.794, 8.369, 16.798], [5.838, 4.696, 17.448], [2.003, 7.862, 18.323], [1.165, 10.346, 17.139], [9.044, 6.811, 12.367]]}, "structure_after_r2SCAN": {"cell_angstrom": [10.5, 10.5, 30.0], "elements": "Si O O O O O Si Si Si O O Si O O O O Si O Si O O Si Si O O O Si O O Si O O Si Si O Si O Si O O Si Si Si O O O O O Si O O O O O O O O O Si O O O Si O Si O Si O O O Si O Hf Hf Hf O O O O O O O O O O O O Hf Hf Hf O O Hf Hf Hf O Hf Hf O Hf Hf O O O O O Hf O O O Hf Hf O Hf O O O Hf O Hf O O O O O O O O Hf O O O O O O Hf Hf Hf O Hf O O O O La O Ra La O O O O O O Ra La O Ra La O Ra O", "tags": "111000101110100101011000000101000111100011001001010100101011011010010101222211222112211111121122212121211122111121112212211112222212212122211122111111111111111111", "positions_angstrom": [[9.755, 6.553, 10.934], [8.98, 5.486, 9.978], [6.677, 1.092, 10.301], [1.648, 9.165, 5.713], [3.771, 7.743, 5.335], [7.476, 1.032, 5.976], [3.327, 0.8, 11.939], [8.667, 5.42, 8.389], [4.533, 8.517, 11.056], [3.258, 1.128, 13.519], [4.26, 1.802, 11.078], [5.131, 8.196, 6.122], [10.467, 2.976, 10.798], [7.151, 5.95, 8.269], [3.136, 3.356, 7.278], [8.519, 9.601, 11.78], [9.757, 3.975, 6.366], [5.757, 9.138, 10.214], [4.71, 3.02, 7.25], [6.054, 2.186, 13.409], [1.893, 4.282, 9.508], [0.182, 9.459, 6.329], [2.316, 7.725, 6.031], [6.136, 0.165, 7.998], [9.752, 8.157, 5.991], [8.655, 4.036, 7.555], [6.038, 0.501, 6.438], [1.832, 1.029, 11.357], [9.465, 2.635, 5.561], [1.036, 4.24, 10.886], [4.958, 1.707, 6.312], [1.26, 6.576, 5.612], [10.224, 6.617, 6.176], [6.694, 3.588, 12.777], [9.632, 8.829, 14.294], [5.584, 2.324, 10.295], [4.97, 7.52, 12.22], [5.891, 5.716, 7.28], [1.317, 1.88, 8.58], [0.708, 3.971, 7.084], [6.672, 10.198, 9.427], [9.195, 7.343, 13.846], [0.189, 0.71, 8.738], [9.818, 6.382, 7.748], [10.483, 1.584, 13.205], [0.458, 9.828, 7.904], [9.933, 0.17, 5.613], [6.258, 3.515, 11.158], [9.016, 1.282, 6.329], [3.722, 9.752, 11.721], [6.062, 6.858, 6.106], [10.258, 0.183, 10.194], [9.345, 1.273, 7.95], [4.539, 5.926, 8.172], [3.597, 7.703, 9.995], [2.402, 7.455, 7.641], [1.782, 2.682, 15.859], [9.585, 5.311, 5.438], [0.799, 2.099, 11.942], [1.715, 3.535, 12.248], [4.741, 8.423, 7.692], [8.118, 9.508, 9.213], [0.457, 6.587, 15.896], [5.104, 2.772, 8.794], [9.24, 9.401, 10.391], [5.697, 9.625, 5.615], [1.774, 3.389, 8.149], [0.625, 5.736, 11.289], [5.662, 4.224, 6.68], [10.27, 6.217, 14.444], [3.788, 7.325, 8.448], [10.041, 7.987, 10.253], [4.051, 5.213, 24.17], [7.552, 10.465, 24.188], [5.801, 2.548, 23.073], [7.551, 1.433, 22.795], [2.37, 7.885, 20.907], [7.587, 6.44, 18.158], [5.803, 9.171, 24.557], [4.052, 3.96, 22.585], [7.555, 9.214, 22.602], [8.722, 1.534, 15.443], [7.366, 8.834, 19.413], [5.799, 6.36, 24.602], [5.798, 1.114, 24.609], [3.645, 9.497, 16.226], [9.897, 7.129, 17.001], [6.011, 7.123, 13.868], [4.008, 6.813, 20.257], [7.62, 3.039, 20.363], [5.342, 5.205, 19.966], [4.051, 1.432, 22.788], [9.37, 5.313, 18.025], [3.987, 3.647, 20.398], [4.051, 10.467, 24.184], [0.551, 1.434, 22.788], [0.551, 5.214, 24.175], [8.641, 9.828, 20.475], [4.054, 9.212, 22.601], [2.095, 3.799, 17.404], [7.55, 5.212, 24.173], [7.831, 6.925, 14.613], [2.301, 1.117, 24.606], [10.222, 9.617, 19.362], [5.684, 2.559, 20.95], [2.682, 5.22, 20.26], [2.303, 7.803, 23.082], [9.298, 3.921, 24.548], [2.196, 2.779, 20.93], [0.428, 3.57, 18.586], [7.287, 2.345, 16.716], [0.772, 7.918, 19.69], [9.304, 9.173, 24.558], [7.444, 6.829, 20.158], [0.238, 5.982, 19.509], [4.557, 7.372, 18.442], [7.552, 6.688, 22.79], [9.3, 2.551, 23.077], [1.723, 7.478, 15.535], [9.303, 7.804, 23.083], [2.303, 6.361, 24.603], [5.74, 7.604, 20.992], [0.629, 5.097, 16.534], [9.139, 7.727, 20.93], [6.946, 3.161, 18.504], [2.302, 3.921, 24.54], [0.547, 3.961, 22.591], [9.302, 1.116, 24.609], [2.301, 2.55, 23.071], [7.551, 3.961, 22.588], [8.291, 3.411, 13.038], [9.301, 6.361, 24.603], [0.553, 6.686, 22.789], [3.703, 3.096, 18.493], [0.552, 9.211, 22.601], [0.655, 4.105, 20.508], [0.551, 10.468, 24.184], [5.802, 7.803, 23.081], [5.8, 3.919, 24.542], [3.366, 7.614, 16.771], [8.415, 4.951, 19.952], [3.269, 5.337, 16.838], [4.053, 6.686, 22.784], [2.301, 9.173, 24.555], [8.119, 0.677, 13.259], [9.546, 2.809, 20.974], [5.21, 10.627, 19.368], [9.901, 3.552, 14.771], [6.37, 9.26, 14.169], [6.06, 5.004, 13.34], [7.765, 1.006, 19.964], [6.344, 0.594, 16.961], [5.742, 3.258, 15.988], [4.987, 6.895, 15.508], [3.705, 3.899, 14.13], [5.005, 0.347, 14.992], [8.598, 4.075, 16.631], [7.834, 8.804, 16.7], [5.58, 5.075, 17.481], [1.933, 8.008, 18.165], [1.11, 10.359, 15.27], [8.968, 6.845, 12.308]]}, "run_times": ["melt and quench of 2 cells with the learned potential PET-MAD, 64 runs (162 atoms): 2,928 to 5,736 s each on 4 vCPUs (AMD EPYC, Intel Xeon).", "r²SCAN relaxation, 128 runs (162 atoms): 255 to 2,929 s each on 16 vCPUs (AMD EPYC, Intel Xeon).", "HSE06 single point, 4 runs (162 atoms): 498 to 577 s each on 16 vCPUs (AMD EPYC)."]}